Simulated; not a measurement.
{"formula": "NbCoRuZn", "space_group": "F-43m", "property": "magnetic ordering temperature, exchange couplings and magnons", "method": {"name": "r²SCAN linear response, with a classical Monte Carlo", "program": "The DFT code and UppASD 6.0.2"}, "notes": ["The spins are turned slightly, with all the electrons free to relax, and the energy is mapped on E = −Σ J e·e over pairs of unit vectors, so a positive J favours parallel spins.", "The Curie–Weiss temperature is much rougher than an ordering temperature, and can have the wrong sign where couplings compete.", "A coupling's neighbours are the number of such pairs that an atom of its first site has, on average.", "The remaining notes are on the crystal's structure and ground state.", "r²SCAN puts the magnetic metals Cr, Fe and Co too low in energy beside many of their compounds, so one that has been made can seem unstable, most of all where that element is among its competing phases.", "r²SCAN can give a metal moments that are too large, or that the real one lacks, and can choose the wrong order."], "caution": "Some of these results are doubtful; see the notes after them.", "values": {"neel_temperature_K": 99, "mean_field_temperature_K": 166, "curie_weiss_temperature_K": -350, "model_keeps_the_order": true, "magnon_bandwidth_meV": 146, "fastest_magnon_speed_km_per_s": 70, "slowest_magnon_speed_km_per_s": 44, "mean_spins_by_hirshfeld_partitioning_μB": {"Co": 0.95}, "chief_couplings": [{"pair": "Co–Co", "distance_Å": 4.27, "neighbours": 12, "spins": "67% opposed", "J_meV": -7.8}, {"pair": "Co–Co", "distance_Å": 6.03, "neighbours": 2, "spins": "parallel", "J_meV": 1.52}, {"pair": "Co–Co", "distance_Å": 6.03, "neighbours": 4, "spins": "parallel", "J_meV": 0.56}, {"pair": "Co–Co", "distance_Å": 7.39, "neighbours": 8, "spins": "parallel", "J_meV": -0.35}, {"pair": "Co–Co", "distance_Å": 7.39, "neighbours": 16, "spins": "opposed", "J_meV": -0.24}, {"pair": "Co–Co", "distance_Å": 8.53, "neighbours": 4, "spins": "parallel", "J_meV": 0.41}, {"pair": "Co–Co", "distance_Å": 8.53, "neighbours": 8, "spins": "parallel", "J_meV": 0.16}]}, "structure": {"cell": {"a": 6.033}, "sites": [["Nb", "4a", 0, 0, 0], ["Co", "4c", 0.25, 0.25, 0.25], ["Ru", "4d", 0.75, 0.75, 0.75], ["Zn", "4b", 0.5, 0.5, 0.5]], "relaxed_in": "r²SCAN", "starting_structure": "a calculated one from the Open Quantum Materials Database"}, "ground_state": {"method": "r²SCAN", "program": "dft", "energy_above_hull_meV_per_atom": 25, "magnetic_order": "antiferromagnetic"}, "notes_on_the_results": {"notes": ["The state that began with all its spins parallel has moments of quite other sizes, and lies 22 meV per spin above this order in r²SCAN, which is far less than in the model. So its spins don't follow the model, and none of these values can be relied on.", "In this calculation it is a metal. The moment on Ru (0.13 μB) counts as induced, and not as a spin. Induced moments are by Hirshfeld's partitioning. The spins of Co are given the atoms' own moments, by Hirshfeld's partitioning, since the DFT code's figure for the moment that turns with each is much smaller, or of the other sign. The magnons depend on that choice, and are rough.", "All of one atom's couplings add up to: Co +43.8 meV. In such a sum each counts as positive where it favours this order. The model fades them out between 12 and 24 Å, and each sum is of the faded ones, though the chief couplings are given whole. In the model, parallel spins lie 67 meV per spin above this order, with the structure held.", "In the model this order is stable against every small turn, so no spiral, canting or other order lies lower.", "Moments this small change their size as they turn, which the model leaves out, so the temperatures may be wrong by a factor of two or more. Couplings that oppose this order cancel 47% of those that favour it. The Monte Carlo's figure is sensitive to errors in that share.", "The magnons are from linear spin-wave theory without anisotropy. The higher magnons would be broadened by the electrons' spin flips. The model holds these small moments at a fixed size, so its magnons may be far off.", "The response is on a k-mesh of 864 points, with a smearing of 0.1 eV.", "A metal's distant couplings converge slowly. In our test on 142 metals of up to 16 atoms, by the force theorem, a k-mesh 1.5 times as fine, with the couplings faded out by 36 Å, changed the mean-field temperature by a median 1%. It changed those stiffnesses and magnon speeds that we would give as values by a median 3%, and one in ten by over 14%, and it reversed the order's stability against small turns in 9 of the metals."]}, "run_times": {"this_property": ["r²SCAN single point (8 atoms, 150 k-points, spin-polarised, light settings): 14 s on 4 vCPUs (AMD EPYC).", "r²SCAN single point with exchange couplings (8 atoms, 864 k-points, spin-polarised): 14 min on 8 vCPUs (Intel Xeon).", "UppASD, classical Heisenberg Monte Carlo temperature scan with the model's ground state and spin waves (2 spins and 1,054 couplings per cell, supercells of some thousands of spins): 8.1 min on 2 vCPUs (AMD EPYC).", "Together these used 2.2 vCPU-hours."]}}